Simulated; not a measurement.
{"formula": "CuFe3(PO4)4", "space_group": "Pm", "property": "magnetic ordering temperature, exchange couplings and magnons", "method": {"name": "r²SCAN+U (U = 3 eV on Cu and 2.5 eV on Fe) fit to collinear orders' energies, with a classical Monte Carlo", "program": "The DFT code and UppASD 6.0.2", "known_error": "On oxides and fluorides with a U it was mostly too low, and came within a quarter of the measured ordering temperature for 7 of 9 in our first test but only 1 of 11 in a second, where it gave 0.1 to 2 times the measured one, and it was far too high for a ferromagnetic iodide."}, "notes": ["These values belong to the calculated collinear order, which may well not be the real one, and another order would have others.", "The couplings are from the energies of collinear orders, with the relaxed crystal held. 26 runs were made, in cells of up to 48 atoms. The k-meshes have 36 to 72 points.", "The model leaves out anisotropy, which can hold a collinear order against a small gain.", "The Curie–Weiss temperature is much rougher than an ordering temperature, and can have the wrong sign where couplings compete.", "A coupling's neighbours are the number of such pairs that an atom of its first site has, on average.", "With the same couplings, quantum spins S would have mean-field and Curie–Weiss temperatures (S + 1)/S times as large as these classical ones.", "With a U the couplings and magnons may still be too strong. Classical spins order too low, which can hide that in the temperature.", "An element's sites are numbered as they come in the structure.", "The remaining notes are on the crystal's structure and ground state.", "In our tests on oxides, the gap in r²SCAN with a U missed measured ones by 0.5 eV on average, and was about as often too wide as too narrow.", "r²SCAN+U can choose the wrong magnetic order, or give one to a crystal that really has none."], "caution": "Some of these results are doubtful; see the notes after them.", "structure": {"cell": {"a": 4.848, "b": 5.87, "c": 9.876, "beta": 92.45}, "sites": [["Cu", "1a", -0.007, 0, 0.0036], ["Fe", "1a", 0.3213, 0, 0.5292], ["Fe", "1b", 0.4127, 0.5, 0.093], ["Fe", "1b", 0.8237, 0.5, 0.5794], ["P", "1a", 0.4643, 0, 0.2047], ["P", "1a", 0.7881, 0, 0.7068], ["P", "1b", 0.256, 0.5, 0.4023], ["P", "1b", 0.9347, 0.5, 0.9058], ["O", "1a", 0.0944, 0, 0.6853], ["O", "1a", 0.1464, 0, 0.1737], ["O", "1a", 0.4938, 0, 0.3594], ["O", "1a", 0.7403, 0, 0.8592], ["O", "1b", 0.1841, 0.5, 0.2524], ["O", "1b", 0.5667, 0.5, 0.428], ["O", "1b", 0.631, 0.5, 0.9283], ["O", "1b", 1.0008, 0.5, 0.7571], ["O", "2c", 0.0986, 0.3034, 0.9816], ["O", "2c", 0.1168, 0.2974, 0.4783], ["O", "2c", 0.5942, 0.2127, 0.1442], ["O", "2c", 0.6316, 0.2016, 0.6342]], "relaxed_in": "r²SCAN+U (U = 3 eV on Cu and 2.5 eV on Fe)", "starting_structure": "a calculated one from the Alexandria database"}, "values": {"curie_temperature_K": null, "mean_field_temperature_K": null, "curie_weiss_temperature_K": -194, "model_keeps_the_order": false, "magnon_bandwidth_meV": null, "mean_spins_with_what_they_induce_μB": {"Fe1": 5.0, "Fe2": 5.0, "Fe3": 5.0}, "chief_couplings": [{"pair": "Fe1–Fe3", "distance_Å": 3.84, "neighbours": 2, "spins": "opposed", "J_meV": -12.8}, {"pair": "Fe1–Fe3", "distance_Å": 3.84, "neighbours": 2, "spins": "opposed", "J_meV": -10.9}, {"pair": "Fe1–Fe1", "distance_Å": 4.85, "neighbours": 2, "spins": "parallel", "J_meV": -0.8}, {"pair": "Fe1–Fe1", "distance_Å": 5.87, "neighbours": 2, "spins": "parallel", "J_meV": -3.9}, {"pair": "Fe2–Fe2", "distance_Å": 4.85, "neighbours": 2, "spins": "parallel", "J_meV": -1.0}, {"pair": "Fe2–Fe2", "distance_Å": 5.87, "neighbours": 2, "spins": "parallel", "J_meV": -7.6}, {"pair": "Fe3–Fe3", "distance_Å": 4.85, "neighbours": 2, "spins": "parallel", "J_meV": -1.2}, {"pair": "Fe3–Fe3", "distance_Å": 5.87, "neighbours": 2, "spins": "parallel", "J_meV": -5.5}, {"pair": "Fe1–Fe2", "distance_Å": 5.25, "neighbours": 2, "spins": "opposed", "J_meV": -3.3}, {"pair": "Fe1–Fe2", "distance_Å": 6.29, "neighbours": 2, "spins": "opposed", "J_meV": 0.35}, {"pair": "Fe1–Fe2", "distance_Å": 6.7, "neighbours": 2, "spins": "opposed", "J_meV": -0.16}, {"pair": "Fe2–Fe3", "distance_Å": 5.53, "neighbours": 1, "spins": "parallel", "J_meV": -1.9}, {"pair": "Fe2–Fe3", "distance_Å": 5.69, "neighbours": 1, "spins": "parallel", "J_meV": -0.29}, {"pair": "Fe2–Fe3", "distance_Å": 5.71, "neighbours": 1, "spins": "parallel", "J_meV": 0.7}]}, "ground_state": {"method": "r²SCAN+U", "program": "dft", "energy_above_hull_meV_per_atom": 51, "magnetic_order": "ferrimagnetic", "kind_of_order_is_decided_in_this_method": false}, "notes_on_the_results": {"notes": ["They are fitted to E = −Σ J e·e over pairs of unit vectors, so a positive J favours parallel spins. There are 16 couplings, out to 7.6 Å, which take in those of longer bonds. Of the couplings, 2 are too small to tell from none, and taken as none. The fit has no separate term for 3 bonds within that reach, the shortest at 7.56 Å, so their couplings are either missing or taken in by others. The fit misses the energies by 0.13 meV per spin, where those energies span 40 meV per spin. One of the orders lies 4.2 meV per spin below the calculated order.", "All of one atom's couplings add up to: Fe1 +44.3, Fe2 −12.4, Fe3 +32.6 meV. In such a sum each counts as positive where it favours this order. In the model, parallel spins lie 36 meV per spin above this order, with the structure held.", "Cooled in UppASD, the model ends in a spiral or canted state, 4.6 meV per spin below this order. That gain is 29.8% of the cooled state's energy. In that state the Fe1–Fe2 pairs at 5.25 Å that are opposed in this order have a mean cosine of −0.25, and the Fe2–Fe2 pairs at 5.87 Å that are parallel in this order have a mean cosine of −0.88.", "In a classical Monte Carlo (UppASD) the cooled state orders at 58 K, against 142 K in mean field. Since that state isn't the collinear order that was calculated, neither of its temperatures is given as a value. In a ferrimagnet the Curie–Weiss temperature describes only the susceptibility far above the transition, and says little about the transition itself.", "The remaining notes are on the crystal's structure and ground state.", "The magnetic order is undecided, since the lowest states are too close to rank with confidence.", "The gap depends on the order: in r²SCAN+U and on the same k-points, another state, with opposed spins and no net moment, has a gap that is 0.07 eV wider."]}, "run_times": {"this_property": ["r²SCAN+U single point, 26 runs (spin-polarised): from 25 s (24 atoms, 72 k-points) to 93 s (48 atoms, 40 k-points) on 16 vCPUs (AMD EPYC), summing to 25 min.", "UppASD, classical Heisenberg Monte Carlo temperature scan with the model's ground state (3 spins and 19 couplings per cell, supercells of some thousands of spins): 43 s on 16 vCPUs (Intel Xeon).", "Together these used 6.9 vCPU-hours."]}}